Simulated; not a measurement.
{"formula": "HgCd2Se2S", "space_group": "Cmc2_1", "property": "Bader charges", "method": {"name": "r²SCAN+rVV10, with Bader's analysis of the density", "program": "our DFT code", "known_error": "In our tests on over 100 crystals, our DFT code's and VASP's mean charges of an element differed by 0.01 e in the median, and by about 0.3 e at most, in perchlorates, where our DFT code's match a calculation with all the electrons."}, "notes": ["A Bader charge is not an oxidation state: in a salt it's usually smaller, and in an alloy it also counts how the atoms share the space.", "Our own script averages the atoms' charges, and gives any maximum of the density on a bond between two like atoms of a non-metal or metalloid to those atoms.", "The values leave out spin–orbit coupling.", "The remaining notes are on the crystal's structure and ground state.", "Without spin–orbit coupling, a narrow gap in r²SCAN+rVV10 of a compound of Sb, Te, Hg or Tl can be too wide as well as too narrow."], "values": {"mean_charges_e": {"Hg": 0.52, "Cd": 0.85, "Se": -0.73, "S": -0.76}, "mean_basin_volumes_Å3": {"Hg": 26.3, "Cd": 21.6, "Se": 33.5, "S": 28.1}}, "structure": {"cell": {"a": 12.792, "b": 7.381, "c": 6.971}, "sites": [["Hg", "4a", 0, 0.1589, 0], ["Cd", "8b", 0.162, 0.328, 0.4823], ["Se", "8b", 0.166, 0.3331, 0.8616], ["S", "4a", 0, 0.1644, 0.3664]], "relaxed_in": "r²SCAN+rVV10", "starting_structure": "a calculated one from the Alexandria database"}, "ground_state": {"method": "r²SCAN+rVV10", "program": "our DFT code", "energy_above_hull_meV_per_atom": 29, "magnetic_order": "none"}, "run_times": {"this_property": ["Our DFT code, r²SCAN+rVV10 single point with Bader charges (12 atoms, 120 k-points): 28 s on 4 vCPUs (AMD EPYC)."]}}